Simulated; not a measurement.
{"subject": "Diffusion of one Pb adatom on bare monoclinic ZrO₂(-111)", "series": ["Adatoms on bare monoclinic ZrO₂(-111), in which the adatom changes", "Pb adatoms on bare faces of compounds and semiconductors, in which the substrate changes"], "substrate": "The cell has Zr₃₆O₇₂ and one adatom, in 11.97 × 12.18 Å at 114°, and is 24.3 Å high. The slab was cut from the bulk crystal, with 3 trilayers, of which the lowest is held. Its back is bare. Its lattice constants are r²SCAN+rVV10's. The clean slab was relaxed in each semilocal method, also from one random shake, which found nothing lower by over 0.02 eV.", "method": {"r²SCAN+rVV10": "Plane-wave PAW in the DFT code, with a cutoff of 570 eV (the middle of a smooth one), 2 × 2 k-points centred on Γ, Gaussian smearing of 0.01 eV extrapolated to zero, and a dipole correction. Spin is collinear, with a free moment. Each site and saddle is converged to 0.03 eV/Å on DFT's own forces, and each saddle's DFT curvature along its path is negative or nearly zero, unless a doubt says otherwise. Forces had an SCF tolerance of 1e-6 eV an atom, which is looser than the default. Each energy had the default, and the program's search for lower electronic states.", "rev-vdW-DF2": "Converged in the same way in the same cell, with a cutoff of 510 eV. r²SCAN+rVV10's points didn't give its barriers, so it had a search of its own, from those paths.", "PBEsol": "Converged in the same way in the same cell, with a cutoff of 510 eV. r²SCAN+rVV10's points didn't give its barriers, so it had a search of its own, from those paths.", "HSE06+D3(BJ)": "Single points on r²SCAN+rVV10's structures, at 510 eV, with the search for lower electronic states. D3 has its published weights, under which its coefficients can jump along a path, so the barriers are HSE06's without it. Only each route's highest saddle was repeated.", "search": "The learned potential PET-MAD-S v1.6.0, corrected to this case's 278 r²SCAN+rVV10 points, proposed the structures. From 30 unlike places it found 14 sites and traced 39 paths between sites. Exchange with the surface's atoms isn't covered. Every energy here is DFT's, but which sites a saddle joins, and the stability of each point in other directions, rest on that corrected potential. Routes that stop at a minimum beneath the surface weren't sought.", "left_out": "The energies have no zero-point or thermal part, and no spin–orbit coupling. The cell is neutral, and the surface has no defects but those named."}, "known_errors": ["Against 87 measured barriers on flat faces, mostly of metals, r²SCAN+rVV10's median error is 26% (0.08 eV), more often too high than too low, which misses our mark of 20%. Between cases that share an adatom or a substrate and differ by over 0.1 eV, it has the right order in 169 of 186 pairs, with a mean error of 47% of the mean difference. The measurements have errors too, and those of different laboratories sometimes differ severalfold. Only 9 of them aren't on metals (Ge(001), Si(001), TiO2(110), graphene), and there the median error is 31% (0.09 eV), or 26% in PBEsol.", "Against 26 measured adsorption energies of metal atoms, nearly all on metals, r²SCAN+rVV10's median error is 26% (0.53 eV; always guessing the measured median gives 15%), and it binds too strongly in 21. That misses our mark of 10%.", "A harder search from other starts, begun on another potential, was made for 19 random cases of this sort (4 slower ones, on the less symmetric faces above all, had not ended, and may do worse). It changed 1 of 18 barriers by over 0.03 eV (+0.12 eV), and 3 more had a value in only one of the searches. Rearranged structures are only met by chance, and it met one over 0.1 eV below the usual search's lowest in 4 of those cases. In one its lowest site was 0.1 eV (3%) lower.", "Thicker or wider slabs of this sort weren't tried with an adatom."], "meanings": "An adsorption energy is from the clean slab and the free atom, and is negative where the atom binds. A barrier for hopping is the highest saddle on the lowest route that was found from the adatom's lowest site to a copy of it, less that site's energy. A structure counts as rearranged, and not as a site, if an atom of the slab has left its place, or if the adatom lies over 2 Å below where it would touch the slab from above (by covalent radii).", "doubts": ["Some of these results are doubtful; see the notes after them."], "energies_eV": {"barrier for hopping, in the easiest direction": {"r²SCAN+rVV10": 0.463, "rev-vdW-DF2": 0.489, "PBEsol": 0.611, "HSE06": 0.422}, "barrier for hopping, in any other direction": {"r²SCAN+rVV10": 0.565, "PBEsol": 0.78, "HSE06": 0.484}, "adsorption energy": {"r²SCAN+rVV10": -1.691, "rev-vdW-DF2": -1.732, "PBEsol": -1.85, "HSE06+D3(BJ)": -1.76}}, "not_found": ["rev-vdW-DF2 has no barrier for hopping in any other direction, as its search was stopped before it had converged both the site and the saddle."], "agreement_between_methods": ["The barrier for hopping spans 0.189 eV among these 4 methods, or 38% of their mean size.", "The adsorption energy spans 0.159 eV among these 4 methods, or 9% of their mean size.", "They agree on the sign of each energy that more than one of them gives."], "rates_per_second": {"about": "At 25, 100, 250 and 400 °C, for crossing one copy of that saddle from the site that its barrier counts from, by transition-state theory with no tunnelling or recrossing. Every method takes r²SCAN+rVV10's prefactors, which treat the adatom alone, on a held slab, as a quantum harmonic oscillator. The prefactors haven't been checked against measurements, and an error of 0.1 eV in a barrier changes a rate 49-fold at 25 °C and 5.6-fold at 400 °C.", "hopping, in the easiest direction": {"prefactor": "3.0e12, 3.0e12, 3.0e12, 3.0e12 (from vibrations of 1.9, 2.1 and 3.1 THz at the site, and 1.5 and 2.8 THz across the saddle)", "r²SCAN+rVV10": "4.5e4, 1.7e6, 1.0e8, 1.0e9", "rev-vdW-DF2": "1.6e4, 7.5e5, 5.9e7, 6.6e8", "PBEsol": "1.4e2, 1.7e4, 3.9e6, 8.0e7", "HSE06": "2.2e5, 6.1e6, 2.6e8, 2.1e9", "fastest_over_slowest": "1.6e3, 3.6e2, 66, 26"}, "hopping, in any other direction": {"prefactor": "5.6e12, 5.6e12, 5.5e12, 5.5e12 (from vibrations of 1.9, 2.1 and 3.1 THz at the site, and 1.2 and 2.0 THz across the saddle)", "r²SCAN+rVV10": "1.6e3, 1.3e5, 2.0e7, 3.3e8", "PBEsol": "3.7e-1, 1.6e2, 1.7e5, 8.0e6", "HSE06": "3.7e4, 1.6e6, 1.2e8, 1.3e9", "fastest_over_slowest": "1.0e5, 9.9e3, 7.1e2, 1.6e2"}}, "routes_in_r²SCAN+rVV10": {"barrier for hopping, in the easiest direction": "On the corrected potential the route has 6 moves, of 0.6, 1.6, 0.5, 1.7, 2.0 and 3.1 Å, and advances by (0.7, 7.4) Å.", "barrier for hopping, in any other direction": "On the corrected potential the route has 8 moves, of 2.2, 1.2, 1.0, 2.6, 1.7, 0.5, 1.6 and 0.6 Å, and advances by (5.6, -3.7) Å."}, "sites_and_saddles_in_r²SCAN+rVV10": {"lowest site": {"nearest_neighbours_A": "1 O at 2.40, 1 O at 2.41, 1 O at 3.05, 1 Zr at 3.08, 1 Zr at 3.21, 1 Zr at 3.27", "height_over_the_clean_slab's_outermost_atom_A": 1.0, "most_displaced_atom_of_the_slab": "O, by 0.28 Å", "adatom's_Bader_charge_e": 0.29, "adatom's_Hirshfeld_moment_muB": 0.0, "highest_filled_and_lowest_empty_level_at_the_sampled_k_points_from_the_vacuum_eV": {"r²SCAN+rVV10": [-4.15, -2.79], "HSE06+D3(BJ)": [-4.33, -2.5]}, "atoms_around_the_adatom_A": "Pb 0.00 0.00 0.00; O 0.06 2.19 -0.97; O -0.13 -0.07 -2.41; O -0.76 -2.38 -1.76; Zr -2.14 -0.65 -2.12; Zr 1.28 1.54 -2.51; Zr 1.15 -1.91 -2.39; O -2.70 1.45 -1.56; O 3.10 1.52 -1.48; O 2.35 -0.32 -3.13; Zr -1.44 3.27 -1.93"}, "saddle of the hop in the easiest direction": {"energy_over_the_lowest_site_eV": 0.463, "nearest_neighbours_A": "1 O at 2.35, 1 Zr at 3.10, 1 O at 3.11, 1 Zr at 3.33, 1 O at 3.38, 1 O at 3.55, 1 Zr at 3.72", "height_over_the_clean_slab's_outermost_atom_A": 1.34, "most_displaced_atom_of_the_slab": "O, by 0.16 Å", "adatom's_Bader_charge_e": 0.24, "adatom's_Hirshfeld_moment_muB": 0.02, "highest_filled_and_lowest_empty_level_at_the_sampled_k_points_from_the_vacuum_eV": {"r²SCAN+rVV10": [-4.37, -3.22], "HSE06+D3(BJ)": [-4.49, -3.0]}, "adatom's_rough_share_of_the_motion_along_the_path": 0.94, "atoms_around_the_adatom_A": "Pb 0.00 0.00 0.00; O -0.55 -0.55 -2.22; Zr 1.46 -0.02 -2.73; O 0.21 1.79 -2.53; Zr -1.84 1.25 -2.47; O -0.34 -3.09 -1.32; O -3.02 -0.36 -1.84; Zr -1.90 -2.27 -2.25; O 3.37 -0.45 -1.95"}, "saddle of the hop in another direction": {"energy_over_the_lowest_site_eV": 0.565, "nearest_neighbours_A": "1 O at 2.61, 1 O at 3.00, 1 Zr at 3.15, 2 O at 3.41, 1 Zr at 3.45", "height_over_the_clean_slab's_outermost_atom_A": 1.4, "most_displaced_atom_of_the_slab": "O, by 0.19 Å", "adatom's_Bader_charge_e": 0.22, "adatom's_Hirshfeld_moment_muB": 1.29, "cell's_moment_muB": 2.0, "highest_filled_and_lowest_empty_level_at_the_sampled_k_points_from_the_vacuum_eV": {"r²SCAN+rVV10": [-4.12, -3.15], "HSE06+D3(BJ)": [-4.28, -2.98]}, "adatom's_rough_share_of_the_motion_along_the_path": 0.89, "atoms_around_the_adatom_A": "Pb 0.00 0.00 0.00; O 1.50 1.01 -1.88; O -2.08 -1.67 -1.37; Zr -0.46 1.36 -2.80; O 0.02 -0.65 -3.35; O 0.83 -2.73 -1.87; Zr 2.05 -1.14 -2.53; O -2.43 0.81 -2.50; Zr -1.03 -2.58 -2.84"}, "other site 1": {"energy_over_the_lowest_site_eV": 0.043, "nearest_neighbours_A": "1 O at 2.31, 1 O at 3.06, 1 Zr at 3.45, 1 O at 3.46, 1 Zr at 3.46, 1 O at 3.76, 1 O at 3.82, 1 Zr at 3.84", "height_over_the_clean_slab's_outermost_atom_A": 1.46, "most_displaced_atom_of_the_slab": "O, by 0.43 Å", "adatom's_Bader_charge_e": 0.22, "adatom's_Hirshfeld_moment_muB": 1.25, "cell's_moment_muB": 2.0, "highest_filled_and_lowest_empty_level_at_the_sampled_k_points_from_the_vacuum_eV": {"r²SCAN+rVV10": [-4.28, -3.01]}, "atoms_around_the_adatom_A": "Pb 0.00 0.00 0.00; O 0.09 1.80 -1.45; O -0.06 -0.46 -3.02; Zr 1.29 1.13 -3.00; O -2.62 1.04 -2.00; Zr -2.03 -1.07 -2.60; O -0.76 -2.82 -2.37; O 3.11 1.09 -1.93; Zr 1.15 -2.29 -2.86; Zr -1.41 2.89 -2.40"}, "other site 2": {"energy_over_the_lowest_site_eV": 0.097, "nearest_neighbours_A": "1 O at 2.33, 1 O at 2.38, 1 Zr at 3.15, 1 Zr at 3.17", "height_over_the_clean_slab's_outermost_atom_A": 1.27, "most_displaced_atom_of_the_slab": "O, by 0.19 Å", "adatom's_Bader_charge_e": 0.29, "adatom's_Hirshfeld_moment_muB": 0.0, "highest_filled_and_lowest_empty_level_at_the_sampled_k_points_from_the_vacuum_eV": {"r²SCAN+rVV10": [-3.91, -2.68]}, "atoms_around_the_adatom_A": "Pb 0.00 0.00 0.00; O -0.29 -1.94 -1.25; O -0.63 0.57 -2.22; Zr -1.99 -1.12 -2.17; Zr 1.40 1.13 -2.61; O -3.06 0.84 -1.78; O 1.77 -0.87 -3.20; O 0.18 2.92 -2.38; Zr -1.86 2.39 -2.45; O 3.37 0.72 -1.90; Zr 0.78 -2.80 -2.74"}, "other site 3": {"energy_over_the_lowest_site_eV": 0.471, "nearest_neighbours_A": "1 O at 2.36, 1 O at 2.44, 1 Zr at 3.02, 1 Zr at 3.15", "height_over_the_clean_slab's_outermost_atom_A": 1.47, "most_displaced_atom_of_the_slab": "O, by 0.27 Å", "adatom's_Bader_charge_e": 0.29, "adatom's_Hirshfeld_moment_muB": 0.0, "highest_filled_and_lowest_empty_level_at_the_sampled_k_points_from_the_vacuum_eV": {"r²SCAN+rVV10": [-4.03, -2.56]}, "atoms_around_the_adatom_A": "Pb 0.00 0.00 0.00; O -1.35 -0.14 -1.93; O 1.14 -0.31 -2.14; Zr -0.15 1.60 -2.55; Zr -0.21 -2.10 -2.33; O 1.35 -3.00 -1.50; O 1.85 2.04 -2.80; O -0.76 3.58 -2.02; Zr 3.01 0.20 -2.90"}}, "in_the_other_searches": {"rev-vdW-DF2": {"lowest site": {"nearest_neighbours_A": "1 O at 2.42, 1 O at 2.44, 1 O at 3.05, 1 Zr at 3.11, 1 Zr at 3.23, 1 Zr at 3.28", "size_of_the_adatom's_moment_muB": 0.0}, "saddle of the easiest hop": {"nearest_neighbours_A": "1 O at 2.29, 1 Zr at 3.35", "size_of_the_adatom's_moment_muB": 1.41}}, "PBEsol": {"lowest site": {"nearest_neighbours_A": "1 O at 2.38, 1 O at 2.39, 1 O at 3.04, 1 Zr at 3.08, 1 Zr at 3.18, 1 Zr at 3.26", "size_of_the_adatom's_moment_muB": 0.0}, "saddle of the easiest hop": {"nearest_neighbours_A": "1 O at 2.27, 1 Zr at 3.28", "size_of_the_adatom's_moment_muB": 1.41}}}, "clean_surface": {"band_edges_on_a_Γ_centred_2x2_mesh_from_the_vacuum_eV": {"r²SCAN+rVV10": [-6.85, -2.73], "HSE06+D3(BJ)": [-7.54, -2.34]}, "the_same_at_the_k_points_of_the_adatom's_runs,_which_can_miss_the_edges": {"r²SCAN+rVV10": [-6.85, -2.73], "HSE06+D3(BJ)": [-7.54, -2.34]}}, "free_atom": {"moment_muB": {"r²SCAN+rVV10": 2.0, "rev-vdW-DF2": 2.0, "PBEsol": 2.0, "HSE06+D3(BJ)": 2.0}, "has_fractional_occupations_in": ["rev-vdW-DF2", "PBEsol"]}, "notes_on_the_results": {"doubts": ["The search in r²SCAN+rVV10, rev-vdW-DF2 and PBEsol ended with a site or path that DFT hadn't converged and that might change a barrier.", "In rev-vdW-DF2 and PBEsol the spin differs between a site and its saddle. The barrier assumes that it changes freely, and a crossing of the two states elsewhere on the path could lie higher.", "In r²SCAN+rVV10, PBEsol and HSE06+D3(BJ) the spin differs between a site and its saddle. The barrier assumes that it changes freely, and a crossing of the two states elsewhere on the path could lie higher."]}, "run_times": ["r²SCAN+rVV10 relaxation of a clean slab (108 atoms): 218 s on 16 vCPUs (AMD EPYC).", "search for sites and paths on the learned potential PET-MAD-S v1.6.0 (109 atoms): 3,316 s on 16 vCPUs (AMD EPYC).", "r²SCAN+rVV10 single points that steer the search in the DFT code, 36 runs (109 atoms): 307 to 1,563 s each on 16 vCPUs (AMD EPYC, AMD EPYC 9755, Intel Xeon, Intel Xeon 6975P-C).", "search for sites and paths on the learned potential PET-MAD-S v1.6.0, corrected to the DFT points so far, 18 runs (109 atoms): 1,311 to 13,825 s each on 16 vCPUs (AMD EPYC, Intel Xeon).", "r²SCAN+rVV10 points that settle a minimum, and its search for lower states, in the DFT code, 2 runs (109 atoms): 1,663 to 1,762 s each on 16 vCPUs (Intel Xeon).", "r²SCAN+rVV10 points that settle a saddle, and its search for lower states, in the DFT code, 7 runs (109 atoms): 554 to 2,355 s each on 16 vCPUs (AMD EPYC, Intel Xeon).", "r²SCAN+rVV10 single points that steer the search in the DFT code, 5 runs (109 atoms): 18 to 31 s each on one H100.", "r²SCAN+rVV10 points that settle a saddle, and its search for lower states, in the DFT code, 19 runs (109 atoms): 43 to 482 s each on one H100.", "r²SCAN+rVV10 points that settle a minimum, and its search for lower states, in the DFT code, 4 runs (109 atoms): 69 to 88 s each on one H100.", "r²SCAN+rVV10 single point of a clean slab, with the search for lower states, in the DFT code (108 atoms): 150 s on 16 vCPUs (AMD EPYC).", "r²SCAN+rVV10 states of a free atom in the DFT code (1 atoms): 298 s on 8 vCPUs (AMD EPYC).", "r²SCAN+rVV10 single point of a clean slab, for its band edges, in the DFT code (108 atoms): 8 s on one H200.", "r²SCAN+rVV10 single points for the adatom's vibrations in the DFT code, 3 runs (109 atoms): 25 to 55 s each on one H100.", "rev-vdW-DF2 relaxation of a clean slab, 2 runs (108 atoms): 67 to 206 s each on 16 vCPUs (AMD EPYC).", "rev-vdW-DF2 single point of a clean slab, with the search for lower states, in the DFT code (108 atoms): 173 s on 16 vCPUs (AMD EPYC).", "rev-vdW-DF2 states of a free atom in the DFT code (1 atoms): 73 s on 8 vCPUs (AMD EPYC).", "rev-vdW-DF2 points that settle a minimum, and its search for lower states, in the DFT code, 3 runs (109 atoms): 51 to 81 s each on one H100.", "rev-vdW-DF2 points that settle a saddle, and its search for lower states, in the DFT code, 12 runs (109 atoms): 46 to 471 s each on one H100.", "rev-vdW-DF2 single points that steer the search in the DFT code, 26 runs (109 atoms): 16 to 30 s each on one H100.", "PBEsol relaxation of a clean slab, 2 runs (108 atoms): 64 to 181 s each on 16 vCPUs (AMD EPYC).", "PBEsol single point of a clean slab, with the search for lower states, in the DFT code (108 atoms): 227 s on 16 vCPUs (Intel Xeon).", "PBEsol states of a free atom in the DFT code (1 atoms): 90 s on 8 vCPUs (AMD EPYC).", "PBEsol points that settle a minimum, and its search for lower states, in the DFT code, 3 runs (109 atoms): 36 to 63 s each on one H100.", "PBEsol points that settle a saddle, and its search for lower states, in the DFT code, 11 runs (109 atoms): 48 to 183 s each on one H100.", "PBEsol single points that steer the search in the DFT code, 18 runs (109 atoms): 17 to 34 s each on one H100.", "HSE06+D3(BJ) single point of a clean slab, with the search for lower states, in the DFT code (108 atoms): 49 s on one H200.", "HSE06+D3(BJ) states of a free atom in the DFT code (1 atoms): 177 s on 8 vCPUs (AMD EPYC).", "HSE06+D3(BJ) single point of a clean slab, for its band edges, in the DFT code (108 atoms): 12 s on one H200.", "HSE06+D3(BJ) single points, with the search for lower states, in the DFT code (109 atoms): 191 s on one H100."]}